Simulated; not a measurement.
{"formula": "BaPt2BiAs", "space_group": "P2_1/m", "property": "relaxed structure and formation energy", "method": {"name": "r²SCAN", "program": "dft", "known_error": "On compounds other than oxides and halides in our tests, it missed measured formation enthalpies by 0.06 eV per atom and volumes by 1.6% on average. Its competing phases and elements may have used any of our builds. Put on one zero, their energies agreed within 0.13 meV per atom in nine of ten, but about one magnetic run in fifty ended in another state."}, "notes": ["The hull is built from a list of measured and predicted phases of these elements, in the same method. Most of those were relaxed by a learned potential and then loosely by DFT, which in a few left the potential's cell as it was.", "In our tests the cohesive energies of 22 transition metals missed by 0.4 eV per atom on average, and a compound carries its elements' errors in proportion.", "Without spin–orbit coupling, which lowers free atoms of Tl, Pb, Bi and Po, the cohesive energy is too high.", "The states at the Fermi level are averaged over about 0.1 eV.", "A label such as Pt1 counts that element's sites, in the structure's order.", "Our list of phases has no other structure of this formula, so none was compared."], "caution": "Some of these results are doubtful; see the notes after them.", "structure": {"cell": {"a": 5.222, "b": 4.517, "c": 10.603, "beta": 85.52}, "sites": [["Ba", "2e", 0.2115, 0.25, 0.2795], ["Pt", "2e", 0.2792, 0.25, 0.8595], ["Pt", "2e", 0.6473, 0.25, 0.4669], ["Bi", "2e", 0.7543, 0.25, 0.9879], ["As", "2e", 0.2655, 0.25, 0.6297]], "relaxed_in": "r²SCAN", "before_relaxation": {"source": "a calculated one from the Open Quantum Materials Database", "space_group": "P2_1/m", "cell": {"a": 4.802, "b": 4.695, "c": 10.72, "beta": 90.25}, "sites": [["Ba", "2e", 0.2422, 0.25, 0.2707], ["Pt", "2e", 0.2509, 0.25, 0.8422], ["Pt", "2e", 0.6925, 0.25, 0.4971], ["Bi", "2e", 0.75, 0.25, 0.9983], ["As", "2e", 0.2175, 0.25, 0.6088]]}}, "values": {"formation_energy_eV_per_atom": -0.758, "energy_above_hull_meV_per_atom": 47, "cohesive_energy_eV_per_atom": 4.47, "band_gap_eV": 0.0, "states_at_fermi_level_per_eV_per_atom": 0.67, "unenhanced_sommerfeld_coefficient_mJ_per_K2_per_mol_of_atoms": 1.59, "density_g_per_cm3": 10.81, "volume_Å3_per_atom": 24.93, "magnetic_order": "none", "formation_energy_with_spin_orbit_eV_per_atom": -0.708, "band_gap_with_spin_orbit_eV": 0.0, "states_at_fermi_level_with_spin_orbit_per_eV_per_atom": 0.62, "dimensions_of_bonding": 3, "is_polar": false, "nearest_neighbours_Å": {"Pt–As": 2.44, "Pt–Bi": 2.78, "Ba–Pt": 3.14}, "neighbours": {"Ba": "8 Pt at 3.14 to 3.80 Å, 5 As (2 at 3.44, 2 at 3.73 and 1 at 3.75 Å) and 4 Bi (2 at 3.62, 1 at 4.03 and 1 at 4.05 Å)", "Pt1": "1 As at 2.44 Å, 4 Bi (2 at 2.78, 1 at 2.92 and 1 at 2.96 Å) and 4 Ba (2 at 3.71 and 2 at 3.80 Å)", "Pt2": "3 As (2 at 2.51 and 1 at 2.53 Å), 2 Pt at 2.79 Å and 4 Ba (1 at 3.14, 1 at 3.42 and 2 at 3.63 Å)", "Bi": "4 Pt (2 at 2.78, 1 at 2.92 and 1 at 2.96 Å), 4 Bi (2 at 3.44 and 2 at 3.48 Å) and 4 Ba (2 at 3.62, 1 at 4.03 and 1 at 4.05 Å)", "As": "4 Pt (1 at 2.44, 2 at 2.51 and 1 at 2.53 Å) and 5 Ba (2 at 3.44, 2 at 3.73 and 1 at 3.75 Å)"}, "lowest_mixture_of_other_formulas": [{"formula": "BaPtAs", "space_group": "P2_13", "share_of_atoms": 0.6, "formation_energy_eV_per_atom": -1.157, "structure_is_from": "the Materials Project"}, {"formula": "PtBi", "space_group": "P6_3/mmc", "share_of_atoms": 0.4, "formation_energy_eV_per_atom": -0.277, "structure_is_from": "the Materials Project"}], "energy_above_that_mixture_meV_per_atom": 47}, "notes_on_the_results": {"notes": ["DFT reaches this structure both by itself and after a learned potential has taken the relaxation's first steps. No distortion of lower symmetry was looked for, except any that an order of spins or orbitals brings, so the crystal may be unstable against one.", "The values with spin–orbit coupling rest on a further run, with no atom moved. All the others leave it out. In our tests on four compounds of Pb, formation energies lay 0.12 eV per atom below measured enthalpies on average without the coupling, and 0.03 below with it. The coupling's change in the states at the Fermi level is only rough, above all near a band's edge, since its tetrahedra aren't corrected for the bands' curvature.", "The crystal's relaxation moved far from the starting structure.", "Through its 5 As, Ba shares a face with 1 Pt, edges with 8 Ba and 3 Pt, and corners with 4 Ba (Ba–As–Ba 149°) and 11 Pt. Through its 1 As, Pt1 shares corners with 5 Ba and 3 Pt (Pt–As–Pt 113 to 127°). Through its 3 As, Pt2 shares a face with 1 Ba, edges with 3 Ba and 2 Pt, and corners with 6 Ba and 5 Pt (Pt–As–Pt 113 to 129°). That count leaves out Bi.", "The formation energy is relative to bcc Ba, fcc Pt, rhombohedral Bi and black As (not its usual form).", "No lower state came from starting with parallel or opposed spins."]}, "run_times": {"relaxation_and_ground_state": ["The learned potential PET-MAD, first guess at the structure, which DFT may not use (10 atoms): 11 s on 4 vCPUs (Intel Xeon).", "r²SCAN single point, 5 runs (10 atoms): from 21 s (50 k-points, spin-polarised) to 36 s (40 k-points, spin-polarised) on 4 vCPUs (Intel Xeon), summing to 2.4 min.", "r²SCAN single point, 9 runs: from 6 s (10 atoms, 144 k-points, spin-polarised, light settings) to 52 s (20 atoms, 72 k-points, spin-polarised, light settings) on 16 vCPUs, summing to 3.1 min.", "r²SCAN relaxation, 4 runs (10 atoms): from 12 s (60 k-points, 5 steps) to 31 s (144 k-points, 6 steps) on 16 vCPUs (Intel Xeon), summing to 93 s.", "r²SCAN single point with band energies (10 atoms, 180 k-points, bands at 282 k-points): 9 s on 16 vCPUs (AMD EPYC).", "r²SCAN single point with density of states (10 atoms, 105 k-points, 840-point k-mesh for the density of states): 19 s on 16 vCPUs (Intel Xeon).", "r²SCAN+SOC single point with density of states (10 atoms, 105 k-points, 840-point k-mesh for the density of states): 1.8 min on 16 vCPUs (Intel Xeon).", "Together these used 2.0 vCPU-hours."]}}